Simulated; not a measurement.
{"formula": "Li2CoSiO4", "space_group": "Pna2_1", "property": "altermagnetism and spin splitting", "method": {"name": "r²SCAN+U (U = 2.3 eV on Co)", "program": "dft", "known_error": "Its classing of a given order agreed with a second analysis for all 137 antiferromagnets in our tests, so it is as sure as the calculated order and structure."}, "notes": ["In the calculated order, spins are opposed in half of the Co–Co pairs at 4.30 Å and in half at 4.37 Å. The real crystal's pattern can be another.", "The remaining notes are on the crystal's structure and ground state.", "In our tests on oxides, the gap in r²SCAN with a U missed measured ones by 0.5 eV on average, and was about as often too wide as too narrow.", "r²SCAN+U can choose the wrong magnetic order, or give one to a crystal that really has none."], "structure": {"cell": {"a": 10.677, "b": 6.233, "c": 4.934}, "sites": [["Li", "4a", 0.0784, 0.243, 0], ["Li", "4a", 0.1621, 1.0006, 0.4997], ["Co", "4a", 0.1648, 0.4937, 0.4971], ["Si", "4a", 0.0861, 0.7502, 0.9927], ["O", "4a", 0.0588, 0.2469, 0.601], ["O", "4a", 0.0889, 0.7503, 0.6612], ["O", "4a", 0.1584, 0.5318, 0.0952], ["O", "4a", 0.1576, 0.9656, 0.1036]], "relaxed_in": "r²SCAN+U (U = 2.3 eV on Co)", "starting_structure": "a calculated one from the Materials Project"}, "values": {"is_altermagnet": false, "largest_spin_moment_within_a_sphere_μB": 2.5, "best_other_order_less_best_altermagnet_meV_per_magnetic_atom": -3.0}, "ground_state": {"method": "r²SCAN+U", "program": "dft", "energy_above_hull_meV_per_atom": 0, "magnetic_order": "antiferromagnetic"}, "notes_on_the_results": {"notes": ["It isn't an altermagnet, since a translation takes one spin's atoms to the other's, which makes the two spins' bands the same at every k-point. Of the orders that were searched, the best altermagnet lies 3 meV per Co higher. That compares the best order of each sort on the structure and k-points of the search's rougher runs, and so leaves out what each gains by relaxing."]}}